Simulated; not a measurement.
{"step": "H in the O vacancy + H on a nearby anion → the vacancy + H₂, in a cell of charge +2", "site": "a vacancy of O", "place": "0.3 Å into the amorphous InGa₃Zn₂O₈ from interface 1, amorphous InGa₃Zn₂O₈ under amorphous Al₂O₃", "stack": "amorphous Al₂O₃ on amorphous InGa₃Zn₂O₈", "series": ["the reactions of one O vacancy (at O216, a vacancy of O) in a stack of amorphous Al₂O₃ on amorphous InGa₃Zn₂O₈, by the reagent", "the step H in the O vacancy + H on a nearby anion → the vacancy + H₂, in a cell of charge +2, at the O vacancy of amorphous InGa₃Zn₂O₈ in a stack of amorphous Al₂O₃ on amorphous InGa₃Zn₂O₈, by its depth at interface 1, amorphous InGa₃Zn₂O₈ under amorphous Al₂O₃", "H in the O vacancy + H on a nearby anion → the vacancy + H₂, in a cell of charge +2, at the vacancy that O216 leaves in a stack of amorphous Al₂O₃ on amorphous InGa₃Zn₂O₈, and in stacks made from the same glass, by the channel's share of In among In and Ga"], "model": "The clean cell has 270 atoms and is 11.0 × 11.0 Å in the plane. It repeats 14 Å of amorphous InGa₃Zn₂O₈ and 11 Å of amorphous Al₂O₃, with no vacuum. The periodic stack has 14 Å of amorphous InGa₃Zn₂O₈ and 11 Å of amorphous Al₂O₃, with two abrupt interfaces and no hydrogen. Both glasses were melted and quenched together, with walls to keep their cations from mixing, on the learned potential NEP89, and then annealed on the learned potential PET-MAD, while a restraint kept the layers from polarising along the normal. This one was chosen from 8 that r²SCAN relaxed, by their energies, gaps, built-in fields and odd coordinations. It was quenched as InGaZnO₄, and Ga then replaced half of the In, evenly in depth and on the sites with fewer neighbours. r²SCAN aged it by keeping whichever of 1022 local disturbances lowered it, and relaxed its atoms and its period at a fixed area. The glass rearranged on that replacement, with atoms moving by up to 2.2 Å, so a site may have other neighbours than in the InGaZnO₄ stack. It is one model of many possible local structures.", "method": "Plane-wave PAW DFT in our DFT code, with waves that fade out about a cutoff of 510 eV and end at 561, the one k-point (¼, ¼, ¼) and 0.01 eV of Gaussian smearing. A model of springs sketched routes for this step, with its possible partners and the sides from which they meet. A learned potential followed those, and proposed 4 routes. The meta-GGA r²SCAN took a single point at each one's top, and relaxed the ends of each, with all atoms free in a fixed lattice. It ran a climbing-image nudged elastic band of five inner images on 3 of them, and the one with about the lowest top is given, with a preference for the named bonds and for low ends. That path dipped under an end, so it was run again from the dip. The screened hybrid HSE06 then relaxed that route's ends and band again. The values in the double range-separated hybrid HISS are single points on HSE06's structures. A charge's periodic images are removed by this study's own solution of Komsa and Pasquarello's model for layered dielectrics. A band edge is the bulk's in the same functional, lined up by the potential in its layer. Every functional's start, top and end were solved with a search for lower electronic states. This is one step at one site of one model, and another mechanism can be lower. The energies have no vibrations, tunnelling or temperature.", "known_errors": "Against 10 measured activation energies of H₂'s reaction with dangling bonds and of the H's loss, with zero-point terms, HSE06 was 0.35 eV off on average (16% of their size). That missed our marks, but beat predicting no change between like cases. The others' mean misses were: HISS 0.36 eV (17%), r²SCAN 0.39 eV (18%). At the Si and Ge of a channel, its barriers counted from H₂ in the gas were on average 0.33 eV too low (21%), and its energies to free an H atom 0.48 eV too high (18%). Some of the measured barriers count from H₂ dissolved in the oxide, which could move that first error by 0.1 eV (6%) either way. Those are all in Si, SiGe, SiC or SiO₂, and no other material's, passivant's or step's energy was checked. In 162 cases drawn at random, a wider search from another seed found a top over 0.1 eV lower in r²SCAN for 11, by up to 1.05 eV (65% of its barrier). In 124 cases, VASP's r²SCAN barrier on the same structures differed by 0.01 eV on average (0.9%).", "conventions": "The reaction energy is the end's less the start's. Each is this route's own local minimum, with the reactants or the products side by side, and their lowest form can lie well under it. Atoms keep their numbers in the clean stack, but for added ones and the site's own H, which follow those, and z runs across the layers. Each near atom is given in one periodic image, so a bond may cross the cell's edge. An IAO charge is an atom's charge in our DFT code's intrinsic atomic orbitals. This thin cell's gap is wider than the bulk's, so it can hold a carrier on atoms that it would leave in a thick layer.", "bonds_in_HSE06": {"broken": ["Ga3–O103", "Ga11–H271", "Ga14–O115", "Zn47–H271", "O138–H272", "Al157–O230"], "formed": ["Ga11–O264", "Ga14–O138", "H271–H272"]}, "barrier_eV": {"HSE06": 2.01, "HISS": 2.16, "r²SCAN": 1.92}, "reverse_barrier_eV": {"HSE06": 0.62, "HISS": 0.74, "r²SCAN": 0.6}, "reaction_energy_eV": {"HSE06": 1.39, "HISS": 1.41, "r²SCAN": 1.32}, "agreement_of_the_functionals": {"spread_of_the_barrier": "0.24 eV, or 12% of HSE06's barrier", "all_give_the_reaction_energy_one_sign": true}, "paths": {"HSE06": {"distance_along_it_angstrom": [0.0, 1.25, 2.86, 4.5, 6.05, 6.6, 7.56], "uncorrected_energy_eV": [0.0, 0.29, 0.65, 1.98, 1.39, 1.39, 1.37], "lengths_angstrom": {"Ga3–O103": [2.17, 2.16, 1.98, 2.14, 2.41, 2.53, 2.67], "Ga11–O264": [2.86, 2.98, 2.15, 2.01, 1.97, 1.96, 1.97], "Ga11–H271": [1.64, 1.63, 2.28, 3.5, 2.87, 2.64, 3.23], "Ga14–O115": [2.01, 2.53, 2.87, 3.05, 3.06, 3.02, 3.01], "Ga14–O138": [3.4, 2.51, 2.0, 2.0, 1.88, 1.88, 1.88], "Zn47–H271": [1.68, 1.72, 1.6, 1.99, 2.76, 2.65, 2.46], "O62–H272": [2.57, 2.18, 2.31, 2.4, 2.5, 2.65, 2.94], "O138–H272": [0.96, 0.96, 0.96, 1.39, 2.64, 2.78, 3.15], "Al157–O230": [2.14, 2.47, 2.63, 2.64, 2.61, 2.61, 2.61], "Al179–H271": [3.31, 3.17, 2.42, 2.36, 2.34, 2.29, 2.46], "H271–H272": [3.34, 2.77, 2.84, 0.92, 0.75, 0.75, 0.75]}}, "r²SCAN": {"distance_along_it_angstrom": [0.0, 1.16, 2.29, 3.33, 4.54, 6.17, 7.26], "uncorrected_energy_eV": [0.0, 0.24, 0.31, 0.78, 1.91, 1.31, 1.3], "lengths_angstrom": {"Ga3–O103": [2.19, 2.2, 2.03, 2.04, 2.14, 2.4, 2.65], "Ga11–O264": [2.89, 2.99, 2.83, 2.07, 2.03, 1.98, 1.98], "Ga11–H271": [1.63, 1.64, 1.68, 2.66, 3.46, 2.79, 3.21], "Ga14–O115": [2.02, 2.35, 2.89, 2.87, 3.04, 3.05, 3.01], "Ga14–O138": [3.4, 2.68, 2.01, 2.08, 2.01, 1.88, 1.88], "Zn47–H271": [1.67, 1.71, 1.67, 1.6, 1.96, 2.76, 2.44], "O62–H272": [2.54, 2.16, 2.27, 2.25, 2.41, 2.56, 2.96], "O138–H272": [0.96, 0.96, 0.97, 0.97, 1.39, 2.73, 3.12], "Al157–O230": [2.13, 2.37, 2.6, 2.59, 2.6, 2.58, 2.56], "Al179–H271": [3.34, 3.2, 2.82, 2.28, 2.4, 2.34, 2.5], "H271–H272": [3.33, 2.74, 2.9, 2.36, 0.93, 0.75, 0.75]}}}, "hydrogen's_vibrations_in_r²SCAN": {"moving_atoms_with_all_others_held": ["H271", "H272"], "harmonic_modes_per_cm": {"start": [611, 620, 964, 1007, 1873, 3616], "top": ["519i", 692, 844, 1276, 1391, 1813], "end": [209, 252, 371, 544, 626, 4292]}, "zero_point_energy_to_add_eV": {"barrier": {"H": -0.166, "D": -0.117}, "reverse_barrier": {"H": -0.017, "D": -0.012}, "reaction_energy": {"H": -0.149, "D": -0.105}}}, "rates": {"about": "Estimates as (kT/h) exp(−barrier/kT), with any zero-point term above, and with no entropy or tunnelling. They are for atoms that already lie as at that end, so the supply of a reactant isn't in them. A barrier under 0.15 eV has none, nor has a path with no top between its ends, or an end that is held or that lies over a dip. The isotope ratio is from the harmonic partition functions of the modes above. An error of 0.1 eV is a factor of 18 at 125 °C, and of 6 at 400 °C.", "forward at 125 °C": {"log10_per_second": {"HSE06": -10.4, "HISS": -12.3, "r²SCAN": -9.3}, "spread_in_decades": 3.0, "rate_over_that_with_D_for_every_moving_H": 4.6}, "forward at 400 °C": {"log10_per_second": {"HSE06": -0.7, "HISS": -1.8, "r²SCAN": 0.0}, "spread_in_decades": 1.8, "rate_over_that_with_D_for_every_moving_H": 2.7}, "reverse at 125 °C": {"log10_per_second": {"HSE06": 5.3, "HISS": 3.8, "r²SCAN": 5.5}, "spread_in_decades": 1.7, "rate_over_that_with_D_for_every_moving_H": 2.3}, "reverse at 400 °C": {"log10_per_second": {"HSE06": 8.6, "HISS": 7.7, "r²SCAN": 8.8}, "spread_in_decades": 1.1, "rate_over_that_with_D_for_every_moving_H": 2.1}}, "electrons_in_HSE06": {"gap of amorphous InGa₃Zn₂O₈, eV": 2.86, "start": {"iao_charges": {"H271": -0.31, "H272": 0.36, "Ga11": 0.96, "Al179": 1.3, "Zn47": 1.53, "O62": -0.89}}, "top": {"iao_charges": {"H271": -0.26, "H272": 0.2, "Ga11": 1.09, "Al179": 1.29, "Zn47": 1.52, "O62": -0.89}}, "end": {"iao_charges": {"H271": -0.01, "H272": 0.07, "Ga11": 1.09, "Al179": 1.29, "Zn47": 1.53, "O62": -0.88}}}, "ends_in_HSE06": {"start": [{"atom": "H271", "bonds_angstrom": {"Ga11": 1.639, "Zn47": 1.682}, "bond_angles_degrees": [132.4]}, {"atom": "H272", "bonds_angstrom": {"O138": 0.96}}, {"atom": "Ga11", "bonds_angstrom": {"H271": 1.639, "O193": 1.797, "O106": 1.808, "O101": 1.905}, "bond_angles_degrees": [96.6, 102.2, 102.4, 106.6, 117.5, 126.6]}, {"atom": "Al179", "bonds_angstrom": {"O112": 1.731, "O134": 1.761, "O62": 1.773, "O106": 1.787}, "bond_angles_degrees": [95.2, 99.8, 100.0, 112.6, 114.1, 134.3]}, {"atom": "Zn47", "bonds_angstrom": {"H271": 1.682, "O246": 1.919, "O240": 1.989, "O204": 2.056}, "bond_angles_degrees": [75.7, 91.6, 103.3, 103.4, 144.9, 154.9]}, {"atom": "O62", "bonds_angstrom": {"Al179": 1.773, "Al192": 1.848, "Al182": 1.859}, "bond_angles_degrees": [102.3, 120.3, 130.1]}], "end": [{"atom": "H271", "bonds_angstrom": {"H272": 0.749}}, {"atom": "H272", "bonds_angstrom": {"H271": 0.749}}, {"atom": "Ga11", "bonds_angstrom": {"O193": 1.78, "O106": 1.816, "O101": 1.93, "O264": 1.97}, "bond_angles_degrees": [86.1, 98.5, 101.0, 118.1, 121.9, 125.3]}, {"atom": "Al179", "bonds_angstrom": {"O112": 1.737, "O134": 1.765, "O62": 1.787, "O106": 1.823}, "bond_angles_degrees": [94.0, 97.3, 99.8, 109.3, 112.7, 143.0]}, {"atom": "Zn47", "bonds_angstrom": {"O246": 1.844, "O240": 1.922, "O204": 2.012}, "bond_angles_degrees": [78.5, 121.5, 158.3]}, {"atom": "O62", "bonds_angstrom": {"Al179": 1.787, "Al192": 1.856, "Al182": 1.86}, "bond_angles_degrees": [106.0, 118.8, 128.0]}]}, "near_atoms_in_HSE06_angstrom": {"start": {"H272": [-0.16, 1.07, 0.16], "H271": [-0.88, -2.19, 0.25], "O138": [-0.08, 0.56, -0.65], "Ga3": [-1.83, 0.64, -1.45], "O62": [1.64, 0.07, 1.7], "Zn59": [1.78, 0.9, -1.31], "Zn47": [-2.5, -1.88, 0.61], "Al192": [-0.01, 0.27, 2.52], "O226": [-1.68, 0.22, 1.97], "Al179": [2.26, -1.26, 0.71], "O112": [2.56, -0.83, -0.94], "O246": [-2.75, -0.98, -1.07], "Ga14": [1.36, 3.09, 1.12], "O260": [-0.1, 2.1, 1.88], "O268": [-2.37, 1.93, -0.15], "Al180": [-2.14, 1.99, 1.62], "O106": [1.7, -2.92, 0.34], "O215": [0.03, -1.37, 3.36], "O240": [-2.58, -2.04, 2.59], "Al182": [2.77, 1.0, 2.84], "O98": [0.97, 0.88, 4.02], "Ga18": [-2.98, -2.29, -2.37], "Al164": [-1.06, -2.76, 3.19], "O134": [3.74, -1.63, 1.59], "Ga11": [0.01, -3.56, 0.28], "Al153": [-3.27, -0.31, 2.83], "O103": [-3.72, 1.27, -2.33], "In31": [3.15, -2.92, -1.38], "O101": [-0.33, -4.0, 2.11], "Al157": [0.54, 2.68, 3.8], "Al154": [1.52, -1.12, 4.32], "O193": [-0.68, -4.65, -0.97], "O115": [2.24, 2.78, 2.9], "O230": [-1.54, 2.21, 4.06], "O264": [0.89, 4.78, 0.85], "O210": [3.18, -0.38, 3.87], "O204": [-4.33, -2.73, 0.97], "Al178": [0.66, -5.46, 2.38]}, "top, those over 0.1 Å from the start": {"H272": [0.0, 0.0, 0.0], "H271": [-0.11, -0.88, 0.26], "O138": [0.06, 1.27, -0.54], "Ga3": [-1.73, 0.87, -1.41], "Zn59": [1.87, 0.9, -1.36], "Zn47": [-1.99, -1.33, 0.73], "Al179": [2.16, -1.34, 0.76], "O112": [2.43, -0.88, -0.9], "O246": [-2.4, -0.92, -1.03], "Ga14": [0.79, 2.79, 0.53], "O260": [-0.07, 2.14, 2.05], "O268": [-2.44, 1.97, -0.02], "Al180": [-2.18, 2.0, 1.81], "O106": [1.69, -3.05, 0.33], "O240": [-2.52, -2.07, 2.45], "Al182": [2.87, 0.99, 2.77], "O98": [0.89, 0.84, 4.09], "Ga18": [-2.87, -2.25, -2.25], "Ga11": [0.42, -4.34, 0.3], "O103": [-3.63, 1.3, -2.29], "O101": [-0.3, -4.12, 2.06], "Al157": [0.77, 2.69, 3.76], "O193": [-0.69, -4.6, -1.07], "O115": [2.43, 2.72, 3.1], "O230": [-1.79, 2.11, 3.94], "O264": [0.74, 4.75, 0.83], "O204": [-4.46, -2.77, 1.0], "Al178": [0.66, -5.59, 2.5]}, "end, those over 0.1 Å from the start": {"H272": [0.01, -1.57, -0.13], "H271": [-0.27, -1.21, 0.47], "O138": [0.14, 1.54, -0.61], "Ga3": [-1.47, 0.83, -1.23], "Zn59": [1.89, 0.93, -1.31], "Zn47": [-2.66, -1.75, 0.61], "Al179": [2.17, -1.36, 0.77], "O112": [2.35, -0.9, -0.9], "O246": [-2.32, -0.94, -1.01], "Ga14": [0.84, 2.85, 0.53], "O260": [-0.06, 2.15, 2.04], "O268": [-2.45, 1.92, -0.07], "Al180": [-2.15, 1.99, 1.75], "O106": [1.76, -3.09, 0.38], "Al182": [2.87, 1.0, 2.72], "O98": [0.89, 0.84, 4.09], "Ga18": [-2.85, -2.19, -2.31], "Ga11": [0.46, -4.36, 0.31], "O103": [-3.81, 1.32, -2.42], "O101": [-0.28, -4.1, 2.07], "Al157": [0.77, 2.69, 3.75], "O115": [2.43, 2.72, 3.08], "O230": [-1.76, 2.11, 3.96], "O264": [0.79, 4.78, 0.87], "Al178": [0.67, -5.56, 2.55]}}, "other_routes_in_r²SCAN": ["Its top lies 0.01 eV over the given one's.", "Its top lies 0.03 eV over the given one's."], "run_times": ["r²SCAN relaxation in our DFT code (270 atoms): 85 s on 16 vCPUs (AMD EPYC).", "r²SCAN single point with a search for lower states in our DFT code, 4 runs (270 to 271 atoms): 137 to 224 s each on 16 vCPUs (AMD EPYC).", "sketches of the reaction's routes from a model of springs: 5 s on 2 vCPUs (AMD EPYC).", "searches for saddles and their ends with a learned potential, and not DFT (271 atoms): 61 s on one shared H100.", "r²SCAN single point in our DFT code, 4 runs (271 atoms): 66 to 101 s each on 16 vCPUs (AMD EPYC).", "r²SCAN relaxation of a reaction's end in our DFT code, 10 runs (271 atoms): 136 to 298 s each on 16 vCPUs (AMD EPYC, Intel Xeon).", "r²SCAN elastic band in our DFT code, 4 runs (271 atoms): 1,368 to 1,813 s each on 16 vCPUs (AMD EPYC).", "HSE06 relaxation in our DFT code (270 atoms): 25 s on one H200.", "HSE06 single point with a search for lower states in our DFT code (270 atoms): 588 s on 32 vCPUs (AMD EPYC).", "HSE06 relaxation of a reaction's end in our DFT code, 2 runs (271 atoms): 16 to 18 s each on one H200.", "HSE06 elastic band in our DFT code (271 atoms): 150 s on one H200.", "HSE06 single point with a search for lower states in our DFT code, 3 runs (271 atoms): 39 to 41 s each on one H200.", "HISS single point with a search for lower states in our DFT code, 2 runs (271 atoms): 58 to 64 s each on one H100.", "HISS single point with a search for lower states in our DFT code (270 atoms): 559 s on 32 vCPUs (AMD EPYC).", "HISS single point with a search for lower states in our DFT code (271 atoms): 50 s on one H200.", "r²SCAN displacements of hydrogen in our DFT code, 3 runs (271 atoms): 385 to 485 s each on 16 vCPUs (AMD EPYC)."]}